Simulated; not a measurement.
{"formula": "LiURuO6", "space_group": "P-31c", "property": "orbital make-up of the electronic states", "method": {"name": "r²SCAN, with Löwdin's projections of the states", "program": "our DFT code", "known_error": "In our tests on 61 crystals, our DFT code and VASP agreed within 0.05 eV on a centre and 1 point on a share nine times in ten, but another choice of orbitals often changes a share by 10 to 60% of itself, and typically moves a centre by 0.1 eV, or by 0.3 for an early metal's d and 0.7 for a metal's p."}, "notes": ["Our DFT code projects the states on free atoms' orbitals, made orthogonal by Löwdin's method, and our own script averages over energy, so counts and shares are approximate.", "A shell's centre is the mean energy of the middle 80% of its filled states, over all its element's atoms, and its marks are the means around their 10% and 90% points. Its count includes its share of the bonds, so a formally empty shell has one too.", "What a shell has below the lowest energy that is counted, as in the 2s bands of N, O and F, is left out, so its count can be short.", "Energies are from the valence-band top, and states are counted down to −12 eV. A shell may have gaps between its marks, so its centre is a mean and needn't be a level. Weight in a distant band can pull a mark far out, and the centre too.", "In reality the 5f states of U are much changed by spin–orbit coupling and by correlation, which are left out, so their figures are only a rough guide.", "The shares of the highest filled and the lowest empty state are means over any states that are degenerate with them. Those within 0.3 eV can differ, since a flatter band nearby can outweigh that state.", "The rest of the states lies in shells that aren't named, such as most elements' outer s, or in no orbital, as between the atoms. Most metals' empty p shells aren't projected on, so their neighbours' counts and shares take in part of that weight.", "The d shell of U is wide enough to take in part of the neighbours' states, so its weight in the filled states can be too high.", "The remaining notes are on the crystal's structure and ground state.", "The magnetic orders were compared without spin–orbit coupling, which is strong on Ru, and can change which is lowest.", "r²SCAN can choose the wrong magnetic order, or give one to a crystal that really has none."], "caution": "The crystal's structure or ground state is in some doubt; see the notes after the results.", "values": {"filled_shells": {"U 6d": {"electrons_per_atom": 1.6, "centre_eV": -3.9, "lower_mark_eV": -6.0, "upper_mark_eV": -1.6}, "U 5f": {"electrons_per_atom": 2.4, "centre_eV": -2.4, "lower_mark_eV": -4.5, "upper_mark_eV": -0.8}, "Ru 4d": {"electrons_per_atom": 5.5, "centre_eV": -4.2, "lower_mark_eV": -6.1, "upper_mark_eV": -0.4}, "O 2p": {"electrons_per_atom": 4.7, "centre_eV": -2.84, "lower_mark_eV": -5.5, "upper_mark_eV": -0.9}}, "shares_within_0.3_eV_of_the_valence_band_top_percent": {"O 2p": 57, "Ru 4d": 31, "U 5f": 8, "U 6d": 1, "the rest": 3}, "shares_within_0.3_eV_of_the_conduction_band_bottom_percent": {"Ru 4d": 51, "U 5f": 24, "O 2p": 21, "U 6d": 2, "the rest": 2}, "shares_of_the_highest_filled_state_percent": {"O 2p": 58, "Ru 4d": 31, "U 5f": 7, "U 6d": 1, "the rest": 2}, "shares_of_the_lowest_empty_state_percent": {"Ru 4d": 55, "U 5f": 27, "O 2p": 13, "U 6d": 4, "the rest": 1}}, "structure": {"cell": {"a": 5.038, "c": 9.309}, "sites": [["Li", "2c", "1/3", "2/3", 0.25], ["U", "2b", 0, 0, 0], ["Ru", "2d", "2/3", "1/3", 0.25], ["O", "12i", 0.0228, 0.3477, 0.6307]], "relaxed_in": "r²SCAN", "starting_structure": "a calculated one from the Alexandria database"}, "ground_state": {"method": "r²SCAN", "program": "our DFT code", "energy_above_hull_meV_per_atom": 29, "magnetic_order": "antiferromagnetic"}, "notes_on_the_results": {"notes": ["The remaining notes are on the crystal's structure and ground state.", "Without a U, the gap in r²SCAN of a compound with moments on an open d shell can be several times too narrow."]}, "run_times": {"this_property": ["Our DFT code, r²SCAN single point with density of states (18 atoms, 108 k-points, 1,014-point k-mesh for the density of states, spin-polarised): 1.9 min on 16 vCPUs (Intel Xeon)."]}}